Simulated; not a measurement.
{"subject": "Diffusion of V along the coincidence interface of Rh(111) with O-terminated α-quartz SiO2(0001)", "series": ["Solutes and the host's own atoms diffusing along the coincidence interface of Rh(111) with O-terminated α-quartz SiO2(0001), in which the moving element changes", "Diffusion of V along interfaces of Rh (fcc), in which the liner or cap changes"], "method": "Plane-wave PAW r²SCAN, at a cutoff of 540 eV, with no spin–orbit coupling, zero-point energy, tunnelling or entropy. The periodic cell has 160 sites and one defect, 9.7 Å from its images. Its size is fixed, as are the atoms at its second interface, 14.8 Å away through the Rh and 11.1 Å on the other side. The perfect crystal's cell has 108 sites, and meshes that are about as dense. A learned potential proposed the defect's forms and the hops between them, some of several atoms at once, from 4.5 Å into the Rh, where heights are negative, to 1.0 Å beyond the interface. The guest wasn't tried on the sites of the SiO2 or inside that, where it may lie lower. An optimiser of ours then relaxed on r²SCAN's forces the forms that might be lowest, and the forms and saddles of the lowest routes, aiming at 0.03 eV/Å, on 6 k-points and with a Gaussian smearing of 0.25 eV. It passed by those of the host's hops that the potential, corrected by the case's DFT results, put about 0.3 eV or more under their route's top. Hops in which atoms pass from site to site in a ring round the cell were left out. Each relaxed hop was traced from end to end, in steps that move no atom by more than about 1 Å, so a short one may have no points but its ends and its top. No frequencies were calculated. Each energy is a single point on 28 k-points, with a search for lower electronic states, extrapolated from a smearing of 0.15 eV. There the program solves a few k-points and interpolates to the rest, and the search's trials take a coarser mesh. The other methods are such single points on r²SCAN's deciding structures, on 28 k-points, scaled to their own volume of Rh: PBEsol (510 eV, lengths × 0.9943) and RPBE (510 eV, lengths × 1.0142). Lengths, charges and moments are r²SCAN's. A route is a chain of hops that carries V on without end, at least partly along the named direction, and its migration barrier is its highest point over that defect's lowest form. A guest and its vacancy or extra atom travel together, within about half the cell's width, so routes on which they part are left out. Each activation energy counts from the lowest state in its own cell, so where the interface binds the mover it can have a higher one than the crystal and still carry more. An activation energy adds the cost of forming that defect from the lowest state of V in the same cell, with the host's atoms taken from or given to the perfect crystal.", "known_errors": "In random cases without a gap, a second search, twice as hard and on another potential, changed the easiest direction's value by 0.03 eV on average (2% of the mean value), and by over 0.1 eV in 4 of 32, and the other direction's by 0.02 eV on average (1% of the mean value), and by over 0.1 eV in 3 of 32. In tests, mostly of metals' grain boundaries, a new search in a cell of about twice the area changed the easiest direction's value by 0.15 eV on average (8% of the mean value), and by over 0.1 eV in 7 of 12, and the other direction's by 0.13 eV on average (6% of the mean value), and by over 0.1 eV in 3 of 11. One ordered boundary or interface at 0 K isn't a real one, which is more disordered and has many routes.", "lab_check": "This sort missed its lab check, of activation energies along wires' interfaces. Differences between liners or caps were off by 0.39 eV, or 128% of their measured size. Real liners and caps are often amorphous, and ours are crystals.", "clean_interface": {"method": "r²SCAN", "surface_cells_of_wire_and_partner": [13, 4], "angle_between_their_shortest_lattice_vectors_deg": 13.9, "wire_strain_percent": 0, "partner_principal_strains_percent": [-1.5, -1.5], "wire_thickness_A": 14.8, "partner_thickness_A": 11.1, "wire_atoms_in_a_full_layer": 13, "wire_atoms_added_at_the_interface": 1, "wires_outer_layers": [{"atoms": 1, "spacing_from_the_partners_first_layer_A": -0.61}, {"atoms": 13, "spacing_from_the_partners_first_layer_A": 1.71}], "pairs_across_the_interface": {"Rh-O": {"shortest_A": 1.97, "within_2.5_A": {"pairs_per_nm2": 20.9, "mean_A": 2.13}}, "Rh-Si": {"shortest_A": 2.73, "within_3.04_A": {"pairs_per_nm2": 3.7, "mean_A": 2.9}}}, "work_of_parting_one_layer_within_the_wire_J_m2": 4.72, "found_by": "learned potentials' searches over translations and the number of the wire's atoms, with the lowest forms relaxed in r²SCAN. The orientation and termination were chosen, and the interface was kept sharp."}, "doubts": ["Some of these results are doubtful; see the notes after them."], "in_the_perfect_crystal": [{"defect": "V on a site", "searched": {"PET-MAD": {"starts": 5, "forms": 1}, "r²SCAN": {"forms": 1}}, "forms": [{"form": "A", "V": {"neighbours_A": {"Rh": [2.65, 2.65, 2.65, 2.65, 2.65, 2.65, 2.65, 2.65, 2.65, 2.65, 2.65, 2.65]}, "next_atom_beyond_those_A": 3.8, "Voronoi_volume_A3": 13.2, "from_the_nearest_Rh_site_A": 0.0, "Bader_charge_e": 1.3, "moment_muB": 0.0}, "over_the_lowest_form_eV": {"r²SCAN": 0.0}}], "lowest_form_over_the_lowest_state_of_V_here_eV": {"r²SCAN": 0.0, "PBEsol": 0.0, "RPBE": 0.0}}, {"defect": "V in place of Rh, with one Rh vacancy", "searched": {"PET-MAD": {"starts": 20, "forms": 4, "paths": 11}, "r²SCAN": {"forms": 2, "paths": 2}}, "forms": [{"form": "A", "V": {"neighbours_A": {"Rh": [2.62, 2.62, 2.62, 2.63, 2.64, 2.66, 2.66, 2.68, 2.68, 2.68, 2.68, 2.73]}, "next_atom_beyond_those_A": 3.76, "Voronoi_volume_A3": 13.3, "from_the_nearest_Rh_site_A": 0.06, "Bader_charge_e": 1.31, "moment_muB": 0.0}, "emptiest_Rh_site_before_it_was_emptied": {"neighbours_A": {"Rh": [2.69, 2.69, 2.69, 2.69, 2.69, 2.69, 2.69, 2.69, 2.69, 2.69, 2.69, 2.69]}, "next_atom_beyond_those_A": 3.8, "Voronoi_volume_A3": 13.7}, "nearest_atom_to_that_site_now_A": 2.64, "V_to_that_A": 5.32, "over_the_lowest_form_eV": {"r²SCAN": 0.0}}, {"form": "B", "V": {"neighbours_A": {"Rh": [2.6, 2.6, 2.6, 2.6, 2.65, 2.65, 2.67, 2.67, 2.68, 2.68, 2.68]}, "next_atom_beyond_those_A": 3.74, "Voronoi_volume_A3": 14.0, "from_the_nearest_Rh_site_A": 0.04, "Bader_charge_e": 1.29, "moment_muB": -0.0}, "emptiest_Rh_site_before_it_was_emptied": {"neighbours_A": {"Rh": [2.69, 2.69, 2.69, 2.69, 2.69, 2.69, 2.69, 2.69, 2.69, 2.69, 2.69, 2.69]}, "next_atom_beyond_those_A": 3.8, "Voronoi_volume_A3": 13.7}, "nearest_atom_to_that_site_now_A": 2.61, "V_to_that_A": 2.65, "over_the_lowest_form_eV": {"r²SCAN": 0.18}}], "lowest_form_over_the_lowest_state_of_V_here_eV": {"r²SCAN": 1.75, "PBEsol": 1.99, "RPBE": 1.64}, "main_hops": [{"hop": 1, "between_forms": ["B", "B"], "atoms_that_move_A": [["V", 2.61]], "V_at_the_top": {"neighbours_A": {"Rh": [2.36, 2.36, 2.37, 2.37]}, "next_atom_beyond_those_A": 2.9, "Voronoi_volume_A3": 16.5, "Bader_charge_e": 1.31, "moment_muB": -0.0}, "top_over_its_two_ends_eV": {"r²SCAN": [1.46, 1.46]}, "top_over_the_lowest_form_eV": {"r²SCAN": 1.64}}, {"hop": 2, "between_forms": ["B", "B"], "atoms_that_move_A": [["Rh", 2.54]], "Rh_at_the_top": {"neighbours_A": {"V": [2.27], "Rh": [2.47, 2.49, 2.64, 2.75, 2.75]}, "next_atom_beyond_those_A": 3.12, "Voronoi_volume_A3": 17.1, "Bader_charge_e": -0.1, "moment_muB": -0.0}, "top_over_its_two_ends_eV": {"r²SCAN": [1.59, 1.59]}, "top_over_the_lowest_form_eV": {"r²SCAN": 1.78}}], "lowest_route_in_any_direction": {"hops_in_a_repeat": 4, "repeat_A": 2.69, "highest_hop": 2, "migration_barrier_eV": {"r²SCAN": 1.78, "PBEsol": 1.92, "RPBE": 1.65}}}, {"defect": "V as an interstitial, or on a site beside an interstitial Rh atom", "not_calculated": "The learned potential put this defect's forms, and any routes that it found, over 1 eV above another's."}], "at_the_interface": [{"defect": "V on a site", "searched": {"PET-MAD": {"starts": 42, "forms": 28}, "r²SCAN": {"forms": 3}}, "forms": [{"form": "A", "V": {"height_A": 1.16, "neighbours_A": {"O": [1.78, 1.8, 1.92, 2.23], "Rh": [2.15]}, "next_atom_beyond_those_A": 2.82, "Voronoi_volume_A3": 9.9, "from_the_nearest_Rh_site_A": 0.38, "Bader_charge_e": 1.9, "moment_muB": 0.0}, "host_atoms_well_off_their_sites": 4, "over_the_lowest_form_eV": {"r²SCAN": 0.0}}, {"form": "B", "V": {"height_A": 1.16, "neighbours_A": {"O": [1.78, 1.8, 1.92, 2.23], "Rh": [2.15]}, "next_atom_beyond_those_A": 2.82, "Voronoi_volume_A3": 9.9, "from_the_nearest_Rh_site_A": 0.37, "Bader_charge_e": 1.9, "moment_muB": 0.0}, "host_atoms_well_off_their_sites": 3, "over_the_lowest_form_eV": {"r²SCAN": 0.0}}], "lowest_form_over_the_lowest_state_of_V_here_eV": {"r²SCAN": 0.0, "PBEsol": 0.0, "RPBE": 0.0}}, {"defect": "V in place of Rh, with one Rh vacancy", "searched": {"PET-MAD": {"starts": 292, "forms": 342, "paths": 421}, "r²SCAN": {"forms": 44, "paths": 26, "further_tops_looked_at": 24}}, "forms": [{"form": "A", "V": {"height_A": 0.8, "neighbours_A": {"O": [1.8, 1.87, 1.92, 2.15]}, "next_atom_beyond_those_A": 2.54, "Voronoi_volume_A3": 11.2, "from_the_nearest_Rh_site_A": 2.05, "Bader_charge_e": 1.83, "moment_muB": 1.25}, "emptiest_Rh_site_before_it_was_emptied": {"height_A": 1.38, "neighbours_A": {"O": [1.97, 2.06, 2.07, 2.1]}, "next_atom_beyond_those_A": 2.46, "Voronoi_volume_A3": 12.4}, "nearest_atom_to_that_site_now_A": 1.73, "V_to_that_A": 4.77, "host_atoms_well_off_their_sites": 1, "over_the_lowest_form_eV": {"r²SCAN": 0.0}}, {"form": "B", "V": {"height_A": -0.71, "neighbours_A": {"O": [1.9, 1.92]}, "next_atom_beyond_those_A": 2.6, "Voronoi_volume_A3": 12.3, "from_the_nearest_Rh_site_A": 0.06, "Bader_charge_e": 1.55, "moment_muB": 0.66}, "emptiest_Rh_site_before_it_was_emptied": {"height_A": -1.03, "neighbours_A": {"O": [2.17, 2.79], "Rh": [2.56, 2.61, 2.63, 2.64, 2.65, 2.68, 2.69, 2.71, 2.79], "Si": [3.04]}, "next_atom_beyond_those_A": 3.39, "Voronoi_volume_A3": 13.6}, "nearest_atom_to_that_site_now_A": 2.4, "V_to_that_A": 2.75, "host_atoms_well_off_their_sites": 1, "over_the_lowest_form_eV": {"r²SCAN": 0.5}}, {"form": "C", "V": {"height_A": -0.86, "neighbours_A": {"O": [1.76]}, "next_atom_beyond_those_A": 2.47, "Voronoi_volume_A3": 12.9, "from_the_nearest_Rh_site_A": 0.07, "Bader_charge_e": 1.48, "moment_muB": 0.0}, "emptiest_Rh_site_before_it_was_emptied": {"height_A": -0.91, "neighbours_A": {"O": [2.27], "Rh": [2.61, 2.64, 2.65, 2.65, 2.69, 2.7, 2.74, 2.77, 2.79]}, "next_atom_beyond_those_A": 3.1, "Voronoi_volume_A3": 14.9}, "nearest_atom_to_that_site_now_A": 2.5, "V_to_that_A": 2.65, "over_the_lowest_form_eV": {"r²SCAN": 0.95}}, {"form": "D", "V": {"height_A": -0.91, "neighbours_A": {"O": [2.0, 2.08]}, "next_atom_beyond_those_A": 2.54, "Voronoi_volume_A3": 12.3, "from_the_nearest_Rh_site_A": 0.24, "Bader_charge_e": 1.46, "moment_muB": 0.04}, "emptiest_Rh_site_before_it_was_emptied": {"height_A": -0.73, "neighbours_A": {"O": [2.08, 2.11]}, "next_atom_beyond_those_A": 2.65, "Voronoi_volume_A3": 13.0}, "nearest_atom_to_that_site_now_A": 1.94, "V_to_that_A": 2.75, "host_atoms_well_off_their_sites": 1, "over_the_lowest_form_eV": {"r²SCAN": 1.54}}, {"form": "E", "V": {"height_A": -0.98, "neighbours_A": {"O": [1.82]}, "next_atom_beyond_those_A": 2.44, "Voronoi_volume_A3": 13.0, "from_the_nearest_Rh_site_A": 0.1, "Bader_charge_e": 1.46, "moment_muB": 0.0}, "emptiest_Rh_site_before_it_was_emptied": {"height_A": -0.93, "neighbours_A": {"O": [2.0]}, "next_atom_beyond_those_A": 2.62, "Voronoi_volume_A3": 13.0}, "nearest_atom_to_that_site_now_A": 2.0, "V_to_that_A": 2.79, "over_the_lowest_form_eV": {"r²SCAN": 1.79}}], "lowest_form_over_the_lowest_state_of_V_here_eV": {"r²SCAN": 1.02, "RPBE": 0.99}, "main_hops": [{"hop": 1, "between_forms": ["B", "D"], "atoms_that_move_A": [["V", 2.71]], "V_at_the_top": {"height_A": -0.24, "neighbours_A": {"O": [1.83]}, "next_atom_beyond_those_A": 2.26, "Voronoi_volume_A3": 14.6, "Bader_charge_e": 1.55, "moment_muB": 1.32}, "top_over_its_two_ends_eV": {"r²SCAN": [1.9, 0.85]}, "top_over_the_lowest_form_eV": {"r²SCAN": 2.39}}, {"hop": 2, "between_forms": ["one that isn't listed", "D"], "atoms_that_move_A": [["Rh", 2.64]], "Rh_at_the_top": {"height_A": -0.54, "neighbours_A": {"O": [2.08, 2.12], "V": [2.33], "Rh": [2.56, 2.59]}, "next_atom_beyond_those_A": 3.24, "Voronoi_volume_A3": 17.1, "Bader_charge_e": 0.32, "moment_muB": -0.16}, "top_over_the_lowest_form_eV": {"r²SCAN": 2.43}}, {"hop": 3, "between_forms": ["one that isn't listed", "one that isn't listed"], "atoms_that_move_A": [["Rh", 2.47], ["O", 0.85]], "Rh_at_the_top": {"height_A": -0.96, "neighbours_A": {"V": [2.15], "O": [2.31]}, "next_atom_beyond_those_A": 2.57, "Voronoi_volume_A3": 18.1, "Bader_charge_e": 0.04, "moment_muB": -0.0}, "top_over_the_lowest_form_eV": {"r²SCAN": 2.45}}, {"hop": 4, "between_forms": ["one that isn't listed", "one that isn't listed"], "atoms_that_move_A": [["Rh", 2.52], ["O", 1.24]], "Rh_at_the_top": {"height_A": -1.0, "neighbours_A": {"O": [2.02], "V": [2.3], "Rh": [2.49, 2.65, 2.69]}, "next_atom_beyond_those_A": 2.76, "Voronoi_volume_A3": 16.4, "Bader_charge_e": 0.12, "moment_muB": -0.03}, "top_over_the_lowest_form_eV": {"r²SCAN": 2.45}}, {"hop": 5, "between_forms": ["C", "E"], "atoms_that_move_A": [["Rh", 2.75]], "Rh_at_the_top": {"height_A": -1.0, "neighbours_A": {"O": [2.05], "V": [2.28]}, "next_atom_beyond_those_A": 2.52, "Voronoi_volume_A3": 16.2, "Bader_charge_e": 0.1, "moment_muB": -0.0}, "top_over_its_two_ends_eV": {"r²SCAN": [1.55, 0.71]}, "top_over_the_lowest_form_eV": {"r²SCAN": 2.5}}], "lowest_route_along_[-101]": {"hops_in_a_repeat": 31, "repeat_A": {"[-101]": 9.41, "[1-21]": 2.33}, "highest_hop": 5, "migration_barrier_eV": {"r²SCAN": 2.5, "PBEsol": 2.59, "RPBE": 2.42}}, "lowest_route_along_[1-21]": {"hops_in_a_repeat": 31, "repeat_A": {"[-101]": 9.41, "[1-21]": 2.33}, "highest_hop": 5, "migration_barrier_eV": {"r²SCAN": 2.5, "PBEsol": 2.59, "RPBE": 2.42}}}, {"defect": "V as an interstitial, or on a site beside an interstitial Rh atom", "searched": {"PET-MAD": {"starts": 316, "forms": 124, "paths": 257}, "r²SCAN": {"forms": 11, "paths": 4, "further_tops_looked_at": 6}}, "forms": [{"form": "A", "V": {"height_A": 1.13, "neighbours_A": {"O": [1.73, 1.9, 1.94, 2.12], "Rh": [2.11]}, "next_atom_beyond_those_A": 2.77, "Voronoi_volume_A3": 9.8, "from_the_nearest_Rh_site_A": 0.33, "Bader_charge_e": 1.91, "moment_muB": -0.0}, "Rh_atom_farthest_off_a_site": {"height_A": 1.01, "neighbours_A": {"O": [2.01, 2.03, 2.2]}, "next_atom_beyond_those_A": 2.45, "Voronoi_volume_A3": 13.0, "from_the_nearest_Rh_site_A": 2.27}, "V_to_that_A": 3.94, "host_atoms_well_off_their_sites": 4, "over_the_lowest_form_eV": {"r²SCAN": 0.0}}, {"form": "B", "V": {"height_A": 0.75, "neighbours_A": {"O": [1.78, 1.88, 2.27], "Rh": [2.2, 2.26]}, "next_atom_beyond_those_A": 2.72, "Voronoi_volume_A3": 11.0, "from_the_nearest_Rh_site_A": 2.12, "Bader_charge_e": 1.67, "moment_muB": -0.0}, "host_atoms_well_off_their_sites": 2, "over_the_lowest_form_eV": {"r²SCAN": 0.13}}, {"form": "C", "V": {"height_A": 1.04, "neighbours_A": {"O": [1.82, 1.86, 2.0, 2.11]}, "next_atom_beyond_those_A": 2.44, "Voronoi_volume_A3": 10.4, "from_the_nearest_Rh_site_A": 2.44, "Bader_charge_e": 1.78, "moment_muB": 1.1}, "over_the_lowest_form_eV": {"r²SCAN": 0.31}}], "main_hops": [{"hop": 1, "between_forms": ["one that isn't listed", "one that isn't listed"], "atoms_that_move_A": [["V", 1.84], ["O", 0.82]], "V_at_the_top": {"height_A": 0.88, "neighbours_A": {"O": [1.8, 1.83], "Rh": [2.12]}, "next_atom_beyond_those_A": 2.49, "Voronoi_volume_A3": 11.4, "Bader_charge_e": 1.67, "moment_muB": 0.66}, "top_over_the_lowest_form_eV": {"r²SCAN": 1.73}}, {"hop": 2, "between_forms": ["B", "C"], "atoms_that_move_A": [["V", 3.41], ["O", 1.23], ["O", 0.8]], "V_at_the_top": {"height_A": 0.76, "neighbours_A": {"O": [1.72, 1.86]}, "next_atom_beyond_those_A": 2.19, "Voronoi_volume_A3": 11.0, "Bader_charge_e": 1.69, "moment_muB": 0.0}, "top_over_its_two_ends_eV": {"r²SCAN": [1.6, 1.42]}, "top_over_the_lowest_form_eV": {"r²SCAN": 1.73}}], "lowest_route_along_[-101]": {"hops_in_a_repeat": 8, "repeat_A": {"[-101]": 9.41, "[1-21]": 2.33}, "highest_hop": 2, "migration_barrier_eV": {"r²SCAN": 1.73, "PBEsol": 1.74, "RPBE": 1.78}}, "lowest_route_along_[1-21]": {"hops_in_a_repeat": 8, "repeat_A": {"[-101]": 9.41, "[1-21]": 2.33}, "highest_hop": 2, "migration_barrier_eV": {"r²SCAN": 1.73, "PBEsol": 1.74, "RPBE": 1.78}}}], "result": {"in the perfect crystal": {"carried_in_r²SCAN_by": "V in place of Rh, with one Rh vacancy", "activation_energy_eV": {"r²SCAN": 3.53, "PBEsol": 3.91, "RPBE": 3.29}}, "along [-101]": {"carried_in_r²SCAN_by": "V as an interstitial, or on a site beside an interstitial Rh atom", "activation_energy_eV": {"r²SCAN": 2.67, "PBEsol": 2.93, "RPBE": 2.96}}, "along [1-21]": {"carried_in_r²SCAN_by": "V as an interstitial, or on a site beside an interstitial Rh atom", "activation_energy_eV": {"r²SCAN": 2.67, "PBEsol": 2.93, "RPBE": 2.96}}, "segregation_energy_eV_negative_if_bound": {"r²SCAN": -2.33, "PBEsol": -2.2, "RPBE": -2.5}, "easiest_top_over_the_lowest_state_in_the_perfect_crystal_eV": {"r²SCAN": 0.34, "PBEsol": 0.73, "RPBE": 0.46}, "easiest_direction_less_the_perfect_crystal_eV": {"r²SCAN": -0.86, "PBEsol": -0.99, "RPBE": -0.33}, "agreement": "The methods agree on the sign. In r²SCAN, PBEsol and RPBE the activation energy is lower along the interface. They span 0.66 eV, or 67% of the largest.", "with_the_segregation_energy_counted": {"about": "That difference plus the segregation energy is the change in the activation energy of the flux of V, while it's dilute and in equilibrium with the perfect crystal. A strongly bound one soon fills its sites, and then gains less.", "easiest_direction_less_the_perfect_crystal_eV": {"r²SCAN": -3.19, "PBEsol": -3.18, "RPBE": -2.83}, "agreement": "The methods agree on the sign. In r²SCAN, PBEsol and RPBE that flux has a lower activation energy along the interface. They span 0.36 eV, or 11% of the largest."}, "log10_rates": {"about": "The common logarithm of (kT/h) exp(−E/kT), per second, with that activation energy as E. The prefactor is assumed, and entropies and correlation are left out, so it may be off by a few powers of ten.", "at_100_C": {"easiest direction": {"r²SCAN": -23.2, "PBEsol": -26.7, "RPBE": -27.1, "spread": 3.9}, "perfect crystal": {"r²SCAN": -34.8, "PBEsol": -39.9, "RPBE": -31.5, "spread": 8.4}}, "at_400_C": {"easiest direction": {"r²SCAN": -6.8, "PBEsol": -8.8, "RPBE": -9.0, "spread": 2.2}, "perfect crystal": {"r²SCAN": -13.3, "PBEsol": -16.1, "RPBE": -11.5, "spread": 4.6}}}}, "structures": {"of": "V as an interstitial, or on a site beside an interstitial Rh atom, at the interface, relaxed in r²SCAN", "cell_A": [[9.4058, 2.3273, 0.0], [-6.7184, 6.982, 0.0], [1.2485, 0.1723, 25.9086]], "interface_at_z_A": 12.95, "symbols": "Si Si Si Si O O O O O O O O Rh Rh Rh Rh Rh Rh Rh Rh Rh Rh Rh Rh Rh O O O O O O O O Si Si Si Si O O O O O O O O Si Si Si Si O O O O O O O O Si Si Si Si O O O O O O O O Si Si Si Si O O O O O O O O Rh Rh Rh Rh Rh Rh Rh Rh Rh Rh Rh Rh Rh Rh Rh Rh Rh Rh Rh Rh Rh Rh Rh Rh Rh Rh Rh Rh Rh Rh Rh Rh Rh Rh Rh Rh Rh Rh Rh Rh Rh Rh Rh Rh Rh Rh Rh Rh Rh Rh Rh Rh Rh Rh Rh Rh Rh Rh Rh Rh Rh Rh Rh Rh Rh Rh Rh Rh Rh Rh Rh Rh Rh Rh Rh Rh Rh Rh Rh V", "lowest_form_A": [[6.76, 2.8, 22.11], [3.54, 5.82, 22.06], [2.09, 1.31, 22.21], [-1.37, 5.14, 22.06], [6.55, 1.61, 23.21], [3.37, 4.38, 22.75], [-4.51, 6.91, 23.08], [-1.42, 3.8, 22.94], [-1.53, 6.42, 23.09], [1.36, 2.38, 23.24], [3.61, 6.9, 23.31], [6.4, 4.16, 22.87], [-2.98, 6.44, 24.56], [2.43, 1.87, 24.94], [1.06, 4.14, 24.84], [-0.33, 6.39, 24.82], [5.12, 1.81, 24.82], [3.71, 4.15, 24.73], [2.33, 6.46, 24.86], [1.05, 8.77, 24.84], [6.4, 4.16, 24.82], [5.03, 6.44, 24.83], [3.72, 8.83, 24.82], [-0.25, 1.8, 24.83], [-1.66, 4.07, 24.86], [5.44, 1.04, 14.57], [1.87, 3.98, 14.11], [9.45, 1.62, 14.03], [5.6, 5.92, 13.74], [0.38, 6.14, 14.07], [4.2, 3.03, 13.53], [-3.42, 6.14, 14.3], [8.02, 3.94, 14.06], [1.42, 5.27, 14.96], [4.53, 2.35, 14.94], [-3.47, 4.62, 14.91], [8.87, 2.81, 14.91], [5.49, 3.24, 15.87], [2.71, 6.1, 15.39], [0.66, 1.44, 15.61], [-1.82, 4.73, 15.37], [0.58, 4.85, 16.31], [3.26, 1.77, 15.73], [5.13, 6.56, 16.25], [7.99, 2.32, 16.16], [6.58, 2.58, 16.88], [3.64, 6.12, 16.72], [1.95, 1.47, 16.6], [-0.94, 4.64, 16.8], [-0.66, 8.12, 17.33], [3.51, 4.69, 17.45], [-4.75, 7.02, 17.35], [-1.2, 3.17, 17.37], [-1.41, 5.74, 17.86], [1.84, 2.63, 17.71], [3.11, 7.25, 17.73], [6.7, 3.54, 18.16], [-0.99, 7.16, 18.56], [2.61, 3.82, 18.48], [3.78, 8.53, 18.44], [7.34, 4.92, 18.62], [-2.22, 7.8, 19.39], [1.45, 4.7, 19.16], [9.28, 2.42, 19.05], [6.18, 5.96, 18.98], [0.3, 7.0, 19.51], [3.59, 3.26, 19.61], [4.75, 8.06, 19.63], [-1.08, 2.37, 19.88], [1.06, 5.8, 20.28], [4.36, 2.09, 20.39], [5.69, 6.89, 20.2], [9.11, 3.35, 20.36], [5.82, 2.59, 20.81], [2.38, 6.32, 21.04], [1.19, 1.32, 20.87], [-2.46, 5.27, 20.89], [0.09, 5.17, 21.37], [3.58, 1.66, 21.72], [4.91, 5.96, 21.23], [8.28, 2.67, 21.56], [-2.93, 5.53, 1.04], [2.51, 0.87, 1.03], [1.15, 3.21, 1.1], [-0.22, 5.52, 1.02], [-1.55, 7.84, 1.1], [3.82, 3.2, 1.02], [2.47, 5.52, 1.1], [1.15, 7.87, 1.04], [6.52, 3.22, 1.03], [5.14, 5.53, 1.04], [3.84, 7.86, 1.05], [-0.2, 0.86, 1.1], [-1.57, 3.2, 1.09], [-1.57, 4.73, 3.25], [-2.89, 7.06, 3.26], [2.48, 2.41, 3.23], [1.13, 4.75, 3.25], [-0.22, 7.06, 3.24], [5.17, 2.41, 3.25], [3.82, 4.74, 3.24], [2.47, 7.06, 3.27], [7.85, 2.4, 3.23], [6.51, 4.73, 3.25], [-4.25, 4.75, 3.21], [-5.59, 7.06, 3.24], [-0.21, 2.41, 3.25], [-0.22, 3.97, 5.42], [-1.56, 6.29, 5.43], [3.82, 1.64, 5.44], [2.47, 3.96, 5.42], [1.14, 6.3, 5.43], [6.5, 1.64, 5.43], [5.16, 3.96, 5.43], [3.82, 6.29, 5.43], [2.47, 8.62, 5.44], [7.85, 3.97, 5.44], [-2.91, 3.96, 5.42], [-4.25, 6.29, 5.43], [1.13, 1.64, 5.44], [1.12, 3.21, 7.61], [-0.21, 5.54, 7.6], [-1.57, 7.85, 7.63], [3.8, 3.2, 7.62], [2.47, 5.53, 7.64], [1.14, 7.85, 7.62], [6.5, 3.19, 7.62], [5.16, 5.53, 7.61], [3.81, 7.84, 7.62], [-0.22, 0.86, 7.63], [-1.56, 3.19, 7.6], [-2.92, 5.52, 7.6], [2.45, 0.87, 7.62], [2.44, 2.43, 9.79], [1.11, 4.76, 9.79], [-0.23, 7.07, 9.76], [5.15, 2.42, 9.76], [3.79, 4.75, 9.82], [2.46, 7.07, 9.88], [7.85, 2.4, 9.82], [6.49, 4.72, 9.81], [5.15, 7.09, 9.79], [-5.6, 7.06, 9.84], [-0.24, 2.41, 9.76], [-1.62, 4.74, 9.75], [-2.93, 7.1, 9.8], [3.8, 1.68, 11.91], [2.4, 4.04, 12.0], [1.09, 6.32, 11.99], [6.51, 1.64, 11.9], [5.18, 3.95, 11.91], [3.82, 6.32, 11.98], [2.49, 8.62, 12.02], [7.82, 3.94, 12.0], [-2.92, 3.94, 11.92], [-4.25, 6.34, 12.01], [1.13, 1.67, 11.93], [-0.26, 4.0, 11.86], [-1.6, 6.31, 11.98], [0.21, 2.84, 13.97], [-1.5, 6.38, 14.08]], "top_of_the_easiest_route_A": [[6.76, 2.8, 22.11], [3.54, 5.82, 22.06], [2.09, 1.31, 22.21], [-1.37, 5.14, 22.06], [6.55, 1.61, 23.21], [3.37, 4.38, 22.75], [-4.51, 6.91, 23.08], [-1.42, 3.8, 22.94], [-1.53, 6.42, 23.09], [1.36, 2.38, 23.24], [3.61, 6.9, 23.31], [6.4, 4.16, 22.87], [-2.98, 6.44, 24.56], [2.43, 1.87, 24.94], [1.06, 4.14, 24.84], [-0.33, 6.39, 24.82], [5.12, 1.81, 24.82], [3.71, 4.15, 24.73], [2.33, 6.46, 24.86], [1.05, 8.77, 24.84], [6.4, 4.16, 24.82], [5.03, 6.44, 24.83], [3.72, 8.83, 24.82], [-0.25, 1.8, 24.83], [-1.66, 4.07, 24.86], [4.99, 1.41, 13.67], [1.54, 4.14, 14.01], [9.65, 2.6, 13.63], [6.03, 6.14, 13.94], [0.46, 6.59, 14.09], [4.32, 3.87, 14.0], [-3.63, 6.4, 14.66], [8.4, 4.58, 14.9], [1.38, 5.48, 14.86], [4.76, 2.6, 14.84], [-3.46, 4.9, 15.15], [9.38, 3.29, 15.05], [6.21, 2.88, 15.48], [2.77, 6.2, 15.32], [1.35, 1.6, 15.53], [-1.8, 4.81, 15.54], [0.65, 5.1, 16.29], [3.85, 1.92, 16.03], [5.14, 6.55, 16.33], [8.65, 2.38, 16.18], [7.13, 2.52, 16.74], [3.6, 6.2, 16.7], [2.42, 1.54, 16.71], [-0.8, 4.82, 16.9], [-0.09, 8.11, 17.35], [3.52, 4.78, 17.45], [-4.51, 7.08, 17.44], [-0.95, 3.39, 17.57], [-1.36, 5.96, 17.89], [2.06, 2.64, 17.82], [3.14, 7.36, 17.7], [6.92, 3.65, 17.87], [-0.84, 7.36, 18.55], [2.64, 3.96, 18.53], [3.88, 8.6, 18.43], [7.44, 4.98, 18.6], [-2.13, 8.14, 19.14], [1.41, 4.83, 19.1], [9.36, 2.48, 19.02], [6.2, 5.94, 18.97], [0.24, 7.1, 19.71], [3.58, 3.52, 19.76], [4.76, 8.05, 19.64], [-1.13, 2.33, 19.94], [1.04, 5.84, 20.32], [4.35, 2.24, 20.36], [5.7, 6.88, 20.2], [9.1, 3.34, 20.37], [5.82, 2.67, 20.81], [2.38, 6.33, 21.05], [1.17, 1.33, 20.89], [-2.44, 5.28, 20.88], [0.1, 5.13, 21.4], [3.56, 1.62, 21.62], [4.92, 5.96, 21.24], [8.28, 2.62, 21.55], [-2.96, 5.53, 1.04], [2.47, 0.87, 1.04], [1.11, 3.21, 1.1], [-0.25, 5.52, 1.03], [-1.58, 7.84, 1.1], [3.79, 3.2, 1.02], [2.44, 5.52, 1.1], [1.12, 7.86, 1.04], [6.48, 3.21, 1.03], [5.11, 5.53, 1.04], [3.8, 7.86, 1.05], [-0.24, 0.86, 1.1], [-1.6, 3.2, 1.1], [-1.64, 4.73, 3.27], [-2.96, 7.06, 3.26], [2.41, 2.41, 3.24], [1.06, 4.74, 3.25], [-0.29, 7.05, 3.24], [5.1, 2.4, 3.25], [3.75, 4.73, 3.23], [2.4, 7.06, 3.27], [7.78, 2.4, 3.23], [6.43, 4.73, 3.25], [-4.32, 4.75, 3.23], [-5.66, 7.06, 3.23], [-0.28, 2.41, 3.25], [-0.32, 3.96, 5.44], [-1.66, 6.29, 5.44], [3.71, 1.63, 5.44], [2.37, 3.95, 5.43], [1.02, 6.29, 5.44], [6.39, 1.64, 5.43], [5.05, 3.96, 5.43], [3.71, 6.28, 5.44], [2.36, 8.62, 5.43], [7.74, 3.96, 5.42], [-3.02, 3.96, 5.44], [-4.35, 6.29, 5.43], [1.03, 1.63, 5.43], [0.99, 3.19, 7.63], [-0.35, 5.51, 7.62], [-1.71, 7.84, 7.63], [3.67, 3.2, 7.63], [2.35, 5.51, 7.62], [0.99, 7.83, 7.62], [6.36, 3.18, 7.62], [5.02, 5.52, 7.63], [3.66, 7.85, 7.61], [-0.36, 0.87, 7.6], [-1.7, 3.18, 7.62], [-3.05, 5.51, 7.63], [2.32, 0.87, 7.63], [2.27, 2.42, 9.9], [0.96, 4.77, 9.8], [-0.41, 7.07, 9.78], [4.96, 2.43, 9.78], [3.6, 4.73, 9.83], [2.26, 7.08, 9.84], [7.65, 2.4, 9.8], [6.3, 4.72, 9.81], [4.94, 7.08, 9.77], [-5.78, 7.07, 9.77], [-0.39, 2.41, 9.79], [-1.75, 4.72, 9.78], [-3.1, 7.07, 9.79], [3.61, 1.63, 11.95], [2.17, 4.0, 12.07], [0.88, 6.36, 12.01], [6.28, 1.7, 11.94], [4.87, 3.98, 12.02], [3.55, 6.31, 11.93], [2.25, 8.63, 11.95], [7.56, 3.98, 11.99], [-3.23, 3.97, 11.89], [-4.46, 6.29, 11.95], [0.93, 1.59, 11.99], [-0.42, 4.0, 11.98], [-1.79, 6.26, 11.9], [-1.58, 6.58, 14.4], [-1.59, 3.35, 13.72]]}, "notes_on_the_results": {"doubts": ["For V as an interstitial, or on a site beside an interstitial Rh atom, at the interface: at its highest point in either direction the two sides have sheared by 0.5 Å, which one defect couldn't do to a wide interface, so that barrier may depend on the cell's width.", "For V as an interstitial, or on a site beside an interstitial Rh atom, at the interface: the host can rebuild around it into a structure that is 0.12 eV lower in r²SCAN, at the relaxations' settings. That was set aside, so its forms here are only metastable, and a route through rebuilt ones might have a lower top."]}, "run_times": ["search for forms and paths on the learned potential PET-MAD, 32 runs (107 to 161 atoms): 1 to 3,213 s each on 8 vCPUs (AMD EPYC, AMD EPYC 9755, Intel Xeon).", "search for forms and paths on the learned potential PET-MAD, 4 runs (159 to 161 atoms): 22 to 7,935 s each on 16 vCPUs (AMD EPYC, AMD EPYC 9755, Intel Xeon, Intel Xeon 6975P-C).", "force constants on the learned potential PET-MAD, from which DFT's optimiser starts, 54 runs (159 to 161 atoms): 46 to 174 s each on 8 vCPUs (AMD EPYC, AMD EPYC 9755, Intel Xeon).", "r²SCAN relaxations of forms, paths and saddles in the DFT code, 62 runs (159 to 161 atoms): 40 to 404 s each on one H100.", "r²SCAN single point, with a search for lower electronic states, in the DFT code, 23 runs (107 to 161 atoms): 30 to 122 s each on one H100.", "PBEsol stresses of the perfect crystal, for its lattice, in the DFT code (1 atoms): 6 s on 16 vCPUs (AMD EPYC).", "PBEsol single point, with a search for lower electronic states, in the DFT code, 13 runs (107 to 161 atoms): 21 to 33 s each on one H100.", "RPBE stresses of the perfect crystal, for its lattice, in the DFT code (1 atoms): 5 s on 16 vCPUs (AMD EPYC).", "RPBE single point, with a search for lower electronic states, in the DFT code, 12 runs (107 to 161 atoms): 22 to 49 s each on one H100.", "RPBE single point, with a search for lower electronic states, in the DFT code (160 atoms): 27 s on one H200.", "r²SCAN relaxations of forms, paths and saddles in the DFT code, 5 runs (107 to 108 atoms): 484 to 1,375 s each on 16 vCPUs (AMD EPYC 9755, Intel Xeon 6975P-C).", "r²SCAN single point, with a search for lower electronic states, in the DFT code (108 atoms): 37 s on one H200."]}